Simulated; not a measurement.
{"formula": "MoFe3Pt4", "space_group": "Pmma", "property": "electric field gradients and quadrupole couplings", "method": {"name": "r²SCAN", "program": "dft", "known_error": "These runs use the DFT code's usual PAW data, as the ground state did."}, "notes": ["The gradients are for atoms at rest. Vzz is the tensor's principal value of largest size. A coupling is the size of eQVzz/h, for the isotope's tabulated quadrupole moment Q (Stone, IAEA, INDC(NDS)-0833, 2021). A site's number counts its element's sites in the structure's order.", "Spin–orbit coupling is left out, which can move the gradients at and beside Pt. In our tests it moved some heavy elements' by next to nothing, and Bi's in Bi₂Se₃ by over half.", "At Mo, Fe1, Fe2 and Fe3, a coarser mesh of k-points may change the gradient by up to a quarter, or by 0.04 × 10²¹ V/m² where it is small.", "The gradients are those of the magnetic state, whose order, uneven filling of the orbitals or slight distortion can give a site a gradient or an asymmetry that the structure's symmetry forbids. Where it makes a site's atoms differ, the largest is given. An NQR line leaves out the hyperfine field of that order, which would split it.", "The remaining notes are on the crystal's structure and ground state.", "r²SCAN puts the magnetic metals Cr, Fe and Co too low in energy beside many of their compounds, so one that has been made can seem unstable, most of all where that element is among its competing phases.", "r²SCAN can give a metal moments that are too large, or that the real one lacks, and can choose the wrong order."], "caution": "Some of these results are doubtful; see the notes after them.", "structure": {"cell": {"a": 8.924, "b": 5.422, "c": 4.716}, "sites": [["Mo", "2a", 0, 0, 0], ["Fe", "2b", 0, 0.5, 0], ["Fe", "2e", 0.25, 0, 0.3359], ["Fe", "2f", 0.25, 0.5, 0.3424], ["Pt", "4h", 0, 0.2522, 0.5], ["Pt", "4k", 0.25, 0.2522, 0.85]], "relaxed_in": "r²SCAN", "starting_structure": "a calculated one from the Alexandria database"}, "values": {"sites": {"Mo": {"Vzz_1e21_V_per_m2": -2.48, "asymmetry": 0.91, "isotope": "95Mo", "quadrupole_coupling_size_MHz": 1.32, "highest_NQR_line_MHz": 0.354}, "Fe1": {"Vzz_1e21_V_per_m2": 3.21, "asymmetry": 0.18}, "Fe2": {"Vzz_1e21_V_per_m2": -2.78, "asymmetry": 0.13}, "Fe3": {"Vzz_1e21_V_per_m2": -3.36, "asymmetry": 0.39}, "Pt1": {"Vzz_1e21_V_per_m2": 6.41, "asymmetry": 0.21, "Vzz_axis": "at 90° to its shortest bond (to Pt)"}, "Pt2": {"Vzz_1e21_V_per_m2": -2.41, "asymmetry": 0.7, "Vzz_axis": "at 38° to its shortest bond (to Fe)"}}}, "ground_state": {"method": "r²SCAN", "program": "dft", "energy_above_hull_meV_per_atom": 48, "magnetic_order": "ferrimagnetic"}, "notes_on_the_results": {"notes": ["By Löwdin's projections in the DFT code, Pt1's d orbitals hold 8.98 electrons, and dxy + dx²−y² − (dxz + dyz)/2 − dz² is +0.04, with z along the axis of Vzz; Pt2's d orbitals hold 8.96 electrons, and dxy + dx²−y² − (dxz + dyz)/2 − dz² is +0.03, with z along the axis of Vzz. These counts move charge from anions to cations, so they compare only between sites with like neighbours, and to about 0.03 electron. A positive imbalance makes Vzz more positive, but uneven p orbitals, which aren't counted, often outweigh it.", "The gradient at Pt1 and Pt2 is what is left of large parts that cancel.", "We haven't compared a gradient at Pt1 and Pt2 with measurement, so the known error doesn't cover it.", "Where the asymmetry is near 1, Vzz's sign and axis say little."]}, "run_times": {"this_property": ["r²SCAN single point with electric field gradients (16 atoms, 800 k-points, spin-polarised): 3.1 min on 16 vCPUs (Intel Xeon).", "r²SCAN single point with electric field gradients on a coarser k-mesh as a check (16 atoms, 392 k-points, spin-polarised): 70 s on 16 vCPUs (Intel Xeon).", "r²SCAN single point (16 atoms, 384 k-points, spin-polarised): 61 s on 16 vCPUs (AMD EPYC).", "Together these used 85 vCPU-minutes."]}}